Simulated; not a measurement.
{"formula": "TlCdSF", "space_group": "R-3m", "property": "effective masses", "method": {"name": "r²SCAN+rVV10 without spin–orbit coupling or phonons, as the bare bands' conductivity masses, averaged over each edge's carriers at 300 K", "program": "The DFT code and BoltzTraP2 26.3.1", "known_error": "In our tests against HSE06 with spin–orbit coupling, r²SCAN's mean masses were 8% off for the electrons of 12 semiconductors and 13% off for the holes of nine, which were mostly too light."}, "notes": ["A carrier's mass is the harmonic mean over directions.", "The distance to the next band is the least at one k-point, among the states within 0.1 eV of the edge.", "The remaining notes are on the crystal's structure and ground state.", "Without spin–orbit coupling, the gap in r²SCAN+rVV10 of a halide of Tl or Pb is typically about 10% too narrow."], "values": {"electron_mass_mₑ": 0.32, "electron_masses_by_direction_mₑ": {"in the ab plane": 0.24, "along c": 0.9}, "electron_density_of_states_mass_mₑ": 0.35, "effective_density_of_conduction_states_at_300_K_per_cm3": 5.2e+18, "conduction_bottom_at": "Γ", "distance_to_the_next_conduction_band_eV": 0.13, "hole_mass_mₑ": 1.3, "hole_masses_by_direction_mₑ": {"in the ab plane": 4.6, "along c": 0.54}, "hole_density_of_states_mass_mₑ": 4.5, "effective_density_of_valence_states_at_300_K_per_cm3": 2.4e+20, "valence_top_at": "Γ", "distance_to_the_next_valence_band_eV": 0.55}, "structure": {"cell": {"a": 4.312, "c": 35.591}, "sites": [["Tl", "6c", 0, 0, 0.1226], ["Cd", "6c", 0, 0, 0.2988], ["S", "6c", 0, 0, 0.3768], ["F", "6c", 0, 0, 0.1911]], "relaxed_in": "r²SCAN+rVV10", "starting_structure": "a calculated one from the Open Quantum Materials Database"}, "ground_state": {"method": "r²SCAN+rVV10", "program": "dft", "energy_above_hull_meV_per_atom": 98, "magnetic_order": "none"}, "run_times": {"this_property": ["r²SCAN+rVV10 single point with band energies, 3 runs (8 atoms, 64 k-points): from 5 s (bands at 1 k-point) to 7 s (bands at 42 k-points) on 4 vCPUs (AMD EPYC), summing to 18 s.", "r²SCAN+rVV10 single point with band energies, 4 runs (8 atoms, 64 k-points): from 11 s (bands at 320 k-points) to 19 s (bands at 261 k-points) on 16 vCPUs (Intel Xeon), summing to 60 s.", "BoltzTraP2, band interpolation and Boltzmann transport (8 atoms, 4 bands, 545 irreducible k-points): 27 s on 4 vCPUs (AMD EPYC).", "Together these used 19 vCPU-minutes."]}}